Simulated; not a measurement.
{"formula": "K2LiTbCl6", "space_group": "P2_1/c", "property": "effective masses", "method": {"name": "r²SCAN+rVV10 without spin–orbit coupling or phonons, as the bare bands' conductivity masses, averaged over each edge's carriers at 300 K", "program": "Our DFT code and BoltzTraP2 26.3.1"}, "notes": ["A carrier's mass is the harmonic mean over directions.", "The distance to the next band is the least at one k-point, among the states within 0.1 eV of the edge.", "Real 4f levels, which are left out, can lie within the gap, and then take the place of a band edge.", "Coordinates of k are in the reciprocal axes of the conventional cell.", "The remaining notes are on the crystal's structure and ground state.", "Tb is calculated as trivalent, with its 4f electrons held in the core, so their moment and levels are left out. Its PAW file is pslibrary's, regenerated with an added f projector that was set by agreement with VASP.", "The gap in r²SCAN+rVV10 is usually too narrow, but the 4f levels that are left out, above all Pr's and Tb's, can really lie inside a wide gap, and make the real one narrower still."], "caution": "Some of these results are doubtful; see the notes after them.", "values": {"electron_mass_mₑ": 7.7, "electron_masses_by_direction_mₑ": {"along b": 5.5, "at 15° from the normal to the ab plane": 7.0, "at 15° from a": 16}, "electron_density_of_states_mass_mₑ": 9.2, "effective_density_of_conduction_states_at_300_K_per_cm3": 7e+20, "conduction_bottom_at": "Γ", "distance_to_the_next_conduction_band_eV": 0.0, "hole_mass_mₑ": 7.3, "hole_masses_by_direction_mₑ": {"at 16° from c": 6.2, "at 16° from the normal to the bc plane": 7.6, "along b": 8.5}, "hole_density_of_states_mass_mₑ": 16, "effective_density_of_valence_states_at_300_K_per_cm3": 1.6e+21, "valence_top_at": "near k = (0.36, 0.34, −0.36)", "distance_to_the_next_valence_band_eV": 0.0}, "structure": {"cell": {"a": 7.029, "b": 7.302, "c": 12.227, "beta": 124.63}, "sites": [["K", "4e", 0.2295, 0.0651, 0.7487], ["Li", "2a", 0, 0, 0], ["Tb", "2d", 0.5, 0, 0.5], ["Cl", "4e", 0.153, 0.2038, 0.4568], ["Cl", "4e", 0.2573, 0.7, 0.4585], ["Cl", "4e", 0.328, 0.0155, 0.2447]], "relaxed_in": "r²SCAN+rVV10", "starting_structure": "a calculated one from the Alexandria database"}, "ground_state": {"method": "r²SCAN+rVV10", "program": "our DFT code", "energy_above_hull_meV_per_atom": 25, "magnetic_order_without_4f_moments": "none"}, "notes_on_the_results": {"notes": ["The valence band comes within 0.02 eV of its top at Γ too."], "on_the_method": {"known_error": "We have no test on bands as narrow as its electrons' and holes', whose masses depend strongly on the functional, and whose real carriers often hop as small polarons."}}, "run_times": {"this_property": ["Our DFT code, r²SCAN+rVV10 single point with band energies, 5 runs (20 atoms, 24 k-points): from 12 s (bands at 33 k-points) to 57 s (bands at 320 k-points) on 16 vCPUs (Intel Xeon), summing to 2.8 min.", "Our DFT code, r²SCAN+rVV10 single point with band energies (20 atoms, 24 k-points, bands at 1 k-point): 19 s on 4 vCPUs (Intel Xeon).", "BoltzTraP2, band interpolation and Boltzmann transport (20 atoms, 19 bands, 487 irreducible k-points): 6 s on 4 vCPUs (Intel Xeon).", "Together these used 46 vCPU-minutes."]}}